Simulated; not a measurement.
{"formula": "In", "space_group": "I4/mmm", "property": "the elastic constants, and the bulk, shear and Young's moduli", "method": {"name": "small strains, starting from the crystal as relaxed in PBE", "program": "our DFT code", "run_in": "PBE", "as_run": ["Our DFT code strained the relaxed crystal, in PBE."], "in_general": "The cell is strained slightly along each independent direction, its atoms are relaxed, and the elastic constants are read from the stresses, in the ground state's own method and magnetic order. The moduli are Hill's means for a dense polycrystal at 0 K. They say how a perfect crystal gives at first, and nothing of when it yields or breaks. Our DFT code, VASP or ABINIT gives the forces and stresses, and our own scripts fit the constants to them. Outside our DFT code they also relax the atoms, and they correct VASP's stress for its cutoff."}, "notes": ["Our DFT code strained the relaxed crystal, in PBE."], "caution": "Some of these results are doubtful; see the notes after them.", "structure": {"cell": {"a": 3.334, "c": 4.95}, "sites": [["In", "2a", 0, 0, 0]], "relaxed_in": "PBE", "starting_structure": "a measured one from the Crystallography Open Database"}, "values": {"bulk_modulus_in_GPa": 36, "shear_modulus_in_GPa": 4, "Young's_modulus_in_GPa": 12}, "notes_on_the_results": {"notes": ["Elastic constants in GPa (atoms relaxed under strains of about 2%, x along a and y in the plane of a and b): C₁₁ = 45.7, C₁₂ = 26.6, C₁₃ = 35.2, C₃₃ = 38.9, C₄₄ = 5.5, C₆₆ = 3.1.", "A polycrystal, by Hill's mean: bulk modulus 36.0 GPa, shear modulus 4.3 GPa, Young's modulus 12.3 GPa, Poisson's ratio 0.44. The crystal is so anisotropic that the mean is only a rough guide, since Reuss's and Voigt's bounds put the shear modulus between 3.5 and 5.0 GPa."]}, "run_times": {"this_calculation": ["Our DFT code, PBE relaxation in a fixed cell for the elastic constants, 2 runs (1 atom, 24×24×24 k-mesh, 1 step): 4 s each on 16 vCPUs (AMD EPYC).", "Our DFT code, PBE relaxation in a fixed cell for the elastic constants, 2 runs (1 atom, 24×24×24 k-mesh, 1 step): 6 s each on 4 vCPUs (AMD EPYC).", "Together these used 2.9 vCPU-minutes."]}}